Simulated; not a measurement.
{"formula": "HgIn2Te4", "space_group": "I-42m", "property": "the elastic constants, and the bulk, shear and Young's moduli", "method": {"name": "small strains, starting from the crystal as relaxed in PBEsol", "program": "our DFT code", "run_in": "PBEsol", "as_run": ["Our DFT code strained the relaxed crystal, in PBEsol."], "in_general": "The cell is strained slightly along each independent direction, its atoms are relaxed, and the elastic constants are read from the stresses, in the ground state's own method and magnetic order. The moduli are Hill's means for a dense polycrystal at 0 K. They say how a perfect crystal gives at first, and nothing of when it yields or breaks. Our DFT code, VASP or ABINIT gives the forces and stresses, and our own scripts fit the constants to them. Outside our DFT code they also relax the atoms, and they correct VASP's stress for its cutoff.", "caveats": ["Two orderings of Hg and In have been reported. This is the one in I-42m, and the one in I-4 is calculated apart."]}, "notes": ["Our DFT code strained the relaxed crystal, in PBEsol."], "structure": {"cell": {"a": 6.179, "c": 12.544}, "sites": [["Hg", "2a", 0, 0, 0], ["In", "4d", 0, 0.5, 0.25], ["Te", "8i", 0.2828, 0.2828, 0.1107]], "relaxed_in": "PBEsol", "starting_structure": "a guess, made by ordering Hg and In as in a defect stannite, in the cell of an entry of the Crystallography Open Database"}, "values": {"bulk_modulus_in_GPa": 28, "shear_modulus_in_GPa": 15, "Young's_modulus_in_GPa": 37}, "notes_on_the_results": {"notes": ["Elastic constants in GPa (atoms relaxed under strains of about 1%, x along a and y in the plane of a and b): C₁₁ = 41.2, C₁₂ = 26.0, C₁₃ = 20.3, C₃₃ = 38.3, C₄₄ = 18.4, C₆₆ = 24.7.", "A polycrystal, by Hill's mean: bulk modulus 28.1 GPa, shear modulus 14.6 GPa, Young's modulus 37.3 GPa, Poisson's ratio 0.28."]}, "run_times": {"this_calculation": ["Our DFT code, PBEsol relaxation in a fixed cell for the elastic constants, 4 runs (7 atoms, 11×11×11 k-mesh): from 70 s (5 steps) to 2.6 min (4 steps) on 16 vCPUs, summing to 8.6 min."]}}